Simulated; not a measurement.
{"formula": "Li4SeO5", "space_group": "C2/c", "property": "point defect", "of": {"defect": "Fe on Li's site", "site": ["Li", "8f", 0.1984, 0.3354, 0.1464]}, "method": {"name": "DD-RSH-CAM supercell at one k-point, with the atoms held where r²SCAN left them after a search in PBEsol, and corrected for its size", "program": "VASP 6.6.1, with our DFT code for the band gap and the permittivities, and pydefect 0.10.1 for the correction", "known_error": "Only four levels of V to Ni in semiconductors were checked, which were 0.5 eV from measured ones on average and up to 1.2."}, "notes": ["Where Fe has a partly filled d or f shell, its levels are less sure, since its structures and spins come from semilocal functionals, and a hybrid too can misplace such a shell.", "Only the nearest neighbours are listed, so longer bonds may be left out.", "In our tests on nine oxides of Zn, Cd or main-group metals, DD-RSH-CAM's gap was always wider than the measured one, by 0.7 eV on average. So this gap may be too wide, and levels may lie nearer one edge or both than is given.", "The remaining notes are on the crystal's structure and ground state.", "The gap in r²SCAN is typically 20 to 30% too narrow, by our tests."], "caution": "Some of these results are doubtful; see the notes after them.", "values": {"host_band_gap_eV": 7.5, "stable_charges": null, "transition_levels": [{"charges": "+2/+1", "above_valence_band_eV": 3.9, "below_conduction_band_eV": 3.6}, {"charges": "+1/0", "above_valence_band_eV": 5.53, "below_conduction_band_eV": 1.96}, {"charges": "0/-3", "above_valence_band_eV": null, "below_conduction_band_eV": null}]}, "structure": {"cell": {"a": 8.692, "b": 5.725, "c": 7.797, "beta": 98.22}, "sites": [["Li", "8f", 0.1063, 0.1717, 0.4432], ["Li", "8f", 0.1984, 0.3354, 0.1464], ["Se", "4e", 0, 0.6714, 0.25], ["O", "4e", 0, 0.3711, 0.25], ["O", "8f", 0.0889, 0.1785, 0.9265], ["O", "8f", 0.178, 0.3288, 0.6596]], "relaxed_in": "r²SCAN", "starting_structure": "a calculated one from the Materials Project"}, "ground_state": {"method": "r²SCAN", "program": "our DFT code", "energy_above_hull_meV_per_atom": 0, "magnetic_order": "none"}, "notes_on_the_results": {"notes": ["Charges from +3 to −3 were calculated, in a supercell of 80 atoms whose images lie 9.7 Å apart. There, at one mean-value k-point, away from Γ, VASP relaxed 41 defect structures with PBEsol, and then, with r²SCAN, the best at each charge that the defect held. A relaxation stops, often at its first step in the second functional, once it is predicted to gain under 4 meV more in the first or 8 meV in the second, and that gain is counted. One that runs out of steps may have up to 50 meV left. The size correction (after Kumagai and Oba) uses a static permittivity of 5.8 to 12.8 by axis. Of two sites it is on the one that is lowest at a charge of +1, by 0.96 eV in PBEsol. Its other charges were started only there, and on another site its levels may differ.", "VASP then ran DD-RSH-CAM on seven of the defect's structures and on the perfect cell, with the atoms held. Those are the states that were stable in r²SCAN or might become so, with any other spin that lay lowest in PBEsol but that neither of the two could hold, and the hybrid hasn't tested any other charge. The valence-band top is the perfect cell's highest level, moved by r²SCAN's step from its k-point to the true top, and the gap of 7.5 eV is DD-RSH-CAM's by our DFT code. DD-RSH-CAM's share of exact exchange falls from 100% at short range to 35% at long range, which is the inverse of the crystal's electronic permittivity, and is half way between at 0.3 Å.", "The study in r²SCAN has these doubts. At a charge of −2, but for the move of the conduction-band bottom to HSE06's, electrons are bound hardly more deeply than in the perfect crystal, if at all, and may lie on the host. So that charge isn't counted. Whether a charge more negative than −1 is stable isn't known, since that turns on an energy that this method can't give. The hybrid ran only on its structures, so a level beside a charge of −2 isn't settled here either.", "As the Fermi level rises through the gap, the defect's charge seems to go from +2 to +1, then 0, then −3. (+2/+1) lies 3.90 eV above the valence-band top and 3.60 eV below the conduction-band bottom. (+1/0) lies 5.53 eV above the valence-band top and 1.96 eV below the conduction-band bottom. (0/−3) isn't settled, and came out 6.77 eV above the valence-band top and 0.73 eV below the conduction-band bottom. It takes more than one electron at once (negative U), and there the charge −1 lies 0.00 eV higher and −2 lies 0.80 eV higher.", "Counting from the valence-band top, the study from r²SCAN's energies, in HSE06's gap of 4.8 eV, has (+2/+1) at 1.78 eV; (+1/−1) at 3.27 eV; (−1/−2) at 4.50 eV; (−2/−3) at 4.56 eV. That puts (+2/+1) 3.02 eV, (+1/−1) 1.53 eV, (−1/−2) 0.31 eV and (−2/−3) 0.25 eV below HSE06's conduction-band bottom. Not all of that study's levels are settled.", "At a charge of +1, with four unpaired electrons and 93% of the atoms' spin on one Fe, it has 5 O at 1.94 to 2.07 Å, where Li had 5 O at 1.93 to 2.05 Å. At a charge of 0, with five unpaired electrons and 88% of the atoms' spin on one Fe, it has 5 O at 1.74 to 2.05 Å, where Li had 5 O at 1.93 to 2.05 Å, and one O atom has moved 0.9 Å off its site. At a charge of +2, with five unpaired electrons and 90% of the atoms' spin on one Fe, it has 5 O at 1.89 to 2.02 Å, where Li had 5 O at 1.93 to 2.05 Å. At a charge of −3, with four unpaired electrons and 78% of the atoms' spin on one Fe, it has 5 O at 1.75 to 2.00 Å, where Li had 5 O at 1.93 to 2.05 Å, and lies 0.5 Å off the site, and 2 O atoms have moved 0.7 to 0.8 Å off their sites.", "At a charge of −1, DD-RSH-CAM leaves a force of 5.0 eV/Å, net of any in the perfect cell, on an atom of a localised state that misses being stable by 0.00 eV, so that state might gain up to some tenths of an eV by relaxing.", "In r²SCAN another spin lay about as low at a charge of −2. The hybrid may not have been run with that spin, so such a charge may be more stable than it seems here.", "The remaining notes are on the crystal's structure and ground state.", "Learned potentials relaxed some other structures of this formula and put them higher, and DFT didn't calculate them, so one may still be lower."]}, "run_times": {"this_property": ["Our DFT code, r²SCAN DFPT permittivity and Born charges with their ground state (20 atoms, 48 k-points, further k-points of its own for the field's response): 12 s on 16 vCPUs (AMD EPYC).", "Our DFT code, RPA@r²SCAN dielectric matrix at one q-point with its ground state (20 atoms, 3 k-points, 801 empty bands, 150 eV screening cutoff): 12 s on 16 vCPUs (Intel Xeon).", "Our DFT code, DD-RSH-CAM single point (20 atoms, 30 k-points): 72 s on 16 vCPUs (Intel Xeon).", "Our DFT code, DD-RSH-CAM's screened stand-in single point with band energies (20 atoms, 30 k-points, bands at 2 k-points): 71 s on 16 vCPUs (Intel Xeon).", "Our DFT code, r²SCAN single point (20 atoms, 48 k-points): 14 s on 4 vCPUs (Intel Xeon Platinum 8175M).", "Our DFT code, HSE06 single point with band energies (20 atoms, 30 k-points, bands at 2 k-points): 23 s on 16 vCPUs (AMD EPYC).", "Our DFT code, r²SCAN single point with band energies (20 atoms, 108 k-points, bands at 4 k-points): 7 s on 4 vCPUs (AMD EPYC).", "Our DFT code, r²SCAN DFPT Γ-point phonons, permittivity and Born charges with their ground state (20 atoms, 48 k-points, further k-points of its own for the field's response): 25 s on 16 vCPUs (AMD EPYC).", "pydefect, finite-size charge corrections, 52 runs: 1 to 3 s each on 4 vCPUs, summing to 2.0 min.", "Its runs, timed or not, include those on the perfect crystal, and the semilocal search for the defect's structures."]}}